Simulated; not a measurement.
{"formula": "CeMo2O8", "space_group": "P-3m1", "property": "relaxed structure and formation energy", "method": {"name": "r²SCAN+rVV10", "program": "dft", "known_error": "On layered crystals in our tests, it missed measured formation enthalpies by 0.08 eV per atom and volumes by 1.9% on average. Its competing phases and elements may have used any of our builds. Put on one zero, their energies agreed within 0.13 meV per atom in nine of ten, but about one magnetic run in fifty ended in another state."}, "notes": ["The hull is built from a list of measured and predicted phases of these elements, in the same method. Most of those were relaxed by a learned potential and then loosely by DFT, which in a few left the potential's cell as it was.", "In our tests the cohesive energies of 22 transition metals missed by 0.4 eV per atom on average, and a compound carries its elements' errors in proportion.", "A label such as O1 counts that element's sites, in the structure's order.", "The formation energy is relative to fcc Ce, bcc Mo and O₂ molecules.", "The gap in r²SCAN+rVV10 is typically 20 to 30% too narrow, by our tests."], "caution": "Some of these results are doubtful; see the notes after them.", "structure": {"cell": {"a": 6.279, "c": 4.84}, "sites": [["Ce", "1a", 0, 0, 0], ["Mo", "2d", "1/3", "2/3", 0.3449], ["O", "2d", "1/3", "2/3", 0.6972], ["O", "6i", 0.1754, 0.8246, 0.2415]], "relaxed_in": "r²SCAN+rVV10", "before_relaxation": {"source": "a calculated one from the Alexandria database", "space_group": "P-3m1", "cell": {"a": 6.207, "c": 6.542}, "sites": [["Ce", "1a", 0, 0, 0], ["Mo", "2d", "1/3", "2/3", 0.2838], ["O", "2d", "1/3", "2/3", 0.5479], ["O", "6i", 0.1735, 0.8265, 0.1912]]}}, "values": {"formation_energy_eV_per_atom": -2.499, "energy_above_hull_meV_per_atom": 52, "cohesive_energy_eV_per_atom": 6.06, "band_gap_eV": 2.22, "gap_is_direct": false, "least_direct_gap_eV": 2.24, "density_g_per_cm3": 4.62, "volume_Å3_per_atom": 15.02, "magnetic_order": "none", "dimensions_of_bonding": 2, "is_polar": false, "nearest_neighbours_Å": {"Mo–O": 1.7, "Ce–O": 2.24}, "neighbours": {"Ce": "6 O at 2.24 Å [CeO₆ octahedron, angles 85 to 95°]", "Mo": "4 O (1 at 1.70 and 3 at 1.79 Å) [MoO₄ tetrahedron, angles 106 to 112°]", "O1": "1 Mo at 1.70 Å", "O2": "1 Mo at 1.79 Å and 1 Ce at 2.24 Å"}, "shortest_distances_of_other_pairs_Å": {"Mo–Mo": 3.92, "Ce–Mo": 3.99}, "lowest_mixture_of_other_formulas": [{"formula": "MoO3", "space_group": "P2_1/c", "share_of_atoms": 0.727, "formation_energy_eV_per_atom": -2.094}, {"formula": "CeO2", "space_group": "Fm-3m", "share_of_atoms": 0.273, "formation_energy_eV_per_atom": -3.771, "structure_is_from": "the Materials Project"}], "energy_above_that_mixture_meV_per_atom": 52}, "notes_on_the_results": {"notes": ["DFT reaches this structure both by itself and after a learned potential has taken the relaxation's first steps. No distortion of lower symmetry was looked for, except any that an order of spins or orbitals brings, so the crystal may be unstable against one.", "The crystal's relaxation moved far from the starting structure.", "Through its 6 O, Ce shares corners with 6 Mo. Through its 4 O, Mo shares corners with 3 Ce.", "The strongest bonds, judged by their lengths, form layers, and the shortest contact between those is Mo–O at 3.14 Å. The longer bonds between the layers would make it count as three-dimensional if all were about 0.1 Å shorter, so calling it layered says little about how firmly the layers hold.", "The MoO₃ in the mixture lies 24 meV per atom below a measured form, which is in space group Pnma (COD 9014987).", "No moments survive from a start with parallel spins.", "The band gap is indirect, from Γ to H. The least direct gap lies at a point near k = (0, 0.33, 0.4). Here k is in the reciprocal axes of the conventional cell."]}, "run_times": {"relaxation_and_ground_state": ["The learned potential PET-MAD, first guess at the structure, which DFT may not use (11 atoms): 15 s on 4 vCPUs (Intel Xeon).", "r²SCAN+rVV10 single point, 2 runs (11 atoms, spin-polarised): 12 s (80 k-points) and 13 s (4×4×4 k-mesh) on 4 vCPUs (Intel Xeon).", "r²SCAN+rVV10 relaxation, 3 runs (11 atoms): from 12 s (48 k-points, 2 steps) to 21 s (80 k-points, 9 steps) on 4 vCPUs (Intel Xeon), summing to 53 s.", "r²SCAN+rVV10 relaxation (11 atoms, 252 k-points, 2 steps): 12 s on 16 vCPUs (Intel Xeon).", "r²SCAN+rVV10 single point with band energies, 3 runs (11 atoms, 80 k-points): from 10 s (bands at 24 k-points) to 15 s (bands at 60 k-points) on 4 vCPUs (Intel Xeon), summing to 40 s.", "Together these used 12 vCPU-minutes."]}}